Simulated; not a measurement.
{"formula": "CoZnIn", "space_group": "Pmmm", "property": "plasma frequency and Fermi velocity", "method": {"name": "r²SCAN", "program": "The DFT code and BoltzTraP2 26.3.1", "known_error": "In our tests on 28 metals, its plasma frequencies missed the measured ones by 13% in the median and were mostly too high, most of all in the magnets Fe and FeSn, at 1.7 and 2.6 times the measured."}, "notes": ["BoltzTraP2 interpolated the bands from 828 irreducible k-points. The sums over the Fermi surface are at 300 K, without spin–orbit coupling. The plasma frequency is Drude's, unscreened. All electrons are taken to have one mean free path λ, which isn't calculated. Correlations that make electrons heavier are left out.", "These are the figures of the magnetic order that is given, and can change much with that order.", "The remaining notes are on the crystal's structure and ground state.", "r²SCAN puts the magnetic metals Cr, Fe and Co too low in energy beside many of their compounds, so one that has been made can seem unstable, most of all where that element is among its competing phases.", "r²SCAN can give a metal moments that are too large, or that the real one lacks, and can choose the wrong order."], "structure": {"cell": {"a": 2.822, "b": 4.129, "c": 4.383}, "sites": [["Co", "1a", 0, 0, 0], ["Zn", "1f", 0.5, 0.5, 0], ["In", "1d", 0.5, 0, 0.5]], "relaxed_in": "r²SCAN", "starting_structure": "a calculated one from the Alexandria database"}, "values": {"plasma_frequency_eV": 1.93, "rms_fermi_velocity_1e5_m_per_s": 2.95, "resistivity_times_mean_free_path_1e-16_ohm_m2": 44.9, "lowest_plasma_frequency_eV": 1.68, "highest_plasma_frequency_eV": 2.21, "resistivity_times_mean_free_path_along_best_axis_1e-16_ohm_m2": 33.0, "resistivity_times_mean_free_path_along_worst_axis_1e-16_ohm_m2": 56.3}, "ground_state": {"method": "r²SCAN", "program": "dft", "energy_above_hull_meV_per_atom": 90, "magnetic_order": "antiferromagnetic"}, "notes_on_the_results": {"notes": ["The plasma frequency is 2.21 eV along b, 1.86 along c and 1.68 along a, with a root mean square of 1.93. On their own k-mesh, these sums have 0.28 states per eV and atom at the Fermi level.", "The resistivity times λ is 33.0 × 10⁻¹⁶ Ω m² along b, 53.6 along c and 56.3 along a, with a harmonic mean of 44.9."]}, "run_times": {"this_property": ["r²SCAN single point with band energies, 5 runs (6 atoms, 864 k-points, spin-polarised): from 12 s (bands at 125 k-points) to 19 s (bands at 320 k-points) on 16 vCPUs (AMD EPYC), summing to 83 s.", "BoltzTraP2, band interpolation and Boltzmann transport, 3 runs (6 atoms, 10 bands): from 7 s (125 irreducible k-points) to 11 s (828 irreducible k-points) on 4 vCPUs (AMD EPYC), summing to 26 s.", "Together these used 24 vCPU-minutes."]}}